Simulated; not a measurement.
{"formula": "Ti4VZn", "space_group": "C2/m", "property": "plasma frequency and Fermi velocity", "method": {"name": "r²SCAN", "program": "The DFT code and BoltzTraP2 26.3.1", "known_error": "In our tests on 28 metals, its plasma frequencies missed the measured ones by 13% in the median and were mostly too high, most of all in the magnets Fe and FeSn, at 1.7 and 2.6 times the measured."}, "notes": ["BoltzTraP2 interpolated the bands from 4513 irreducible k-points. The sums over the Fermi surface are at 300 K, without spin–orbit coupling, averaged over magnetic domains. The plasma frequency is Drude's, unscreened. All electrons are taken to have one mean free path λ, which isn't calculated. Correlations that make electrons heavier are left out.", "These are the figures of the magnetic order that is given, and can change much with that order.", "The remaining notes are on the crystal's structure and ground state.", "r²SCAN can give a metal moments that are too large, or that the real one lacks, and can choose the wrong order."], "structure": {"cell": {"a": 10.763, "b": 3.116, "c": 6.099, "beta": 106.6}, "sites": [["Ti", "4i", 0.3343, 0, 0.1654], ["Ti", "4i", 0.338, 0, 0.6726], ["V", "2a", 0, 0, 0], ["Zn", "2c", 0, 0, 0.5]], "relaxed_in": "r²SCAN", "starting_structure": "a calculated one from the Alexandria database"}, "values": {"plasma_frequency_eV": 2.18, "rms_fermi_velocity_1e5_m_per_s": 2.03, "resistivity_times_mean_free_path_1e-16_ohm_m2": 23.1, "lowest_plasma_frequency_eV": 1.51, "highest_plasma_frequency_eV": 2.52, "resistivity_times_mean_free_path_along_best_axis_1e-16_ohm_m2": 18.7, "resistivity_times_mean_free_path_along_worst_axis_1e-16_ohm_m2": 43.8}, "ground_state": {"method": "r²SCAN", "program": "dft", "energy_above_hull_meV_per_atom": 17, "magnetic_order": "antiferromagnetic"}, "notes_on_the_results": {"notes": ["The plasma frequency is 2.52 eV at 7° from c, 2.37 along b and 1.51 at 7° from the normal to the bc plane, with a root mean square of 2.18. On their own k-mesh, these sums have 0.72 states per eV and atom at the Fermi level.", "The resistivity times λ is 43.8 × 10⁻¹⁶ Ω m² at 7° from the normal to the bc plane and 18.7 across that direction, with a harmonic mean of 23.1."]}, "run_times": {"this_property": ["r²SCAN single point with band energies, 15 runs (12 atoms, 480 k-points, spin-polarised): from 29 s (bands at 218 k-points) to 2.0 min (bands at 320 k-points) on 16 vCPUs, summing to 15 min.", "BoltzTraP2, band interpolation and Boltzmann transport, 3 runs (12 atoms, 24 bands): from 10 s (218 irreducible k-points) to 21 s (1,522 irreducible k-points) on 4 vCPUs (AMD EPYC), summing to 42 s.", "BoltzTraP2, band interpolation and Boltzmann transport (12 atoms, 24 bands, 4,513 irreducible k-points): 56 s on 32 vCPUs (Intel Xeon).", "Together these used 4.5 vCPU-hours."]}}